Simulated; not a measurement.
{"formula": "ZrS2", "space_group": "P-3m1", "property": "lattice thermal conductivity", "of": {"temperature_K": 600}, "method": {"name": "the phonons' Boltzmann equation with three-phonon, four-phonon and isotope scattering, and wave-like tunnelling between branches, on forces from r²SCAN+rVV10", "program": "The DFT code, phono3py 4.13 and FourPhonon 1.3, with our own scripts for the force constants", "known_error": "In our tests near 300 K, some in PBEsol, crystals that were too anharmonic for this method or had imaginary modes came out at 0.3 to 4 times the measured value."}, "notes": ["Wavevectors q are in the reciprocal axes of the conventional cell.", "The remaining notes are on the crystal's structure and ground state.", "A crystal with this formula and space group has been made, but this one began from another, predicted structure, and needn't have the same arrangement of atoms.", "The gap in r²SCAN+rVV10 is typically 20 to 30% too narrow, by our tests."], "caution": "Some of these results are doubtful; see the notes after them.", "values": {"conductivity_W_per_m_K": null}, "structure": {"cell": {"a": 3.674, "c": 5.862}, "sites": [["Zr", "1a", 0, 0, 0], ["S", "2d", "1/3", "2/3", 0.2461]], "relaxed_in": "r²SCAN+rVV10", "starting_structure": "a guess, made by putting other elements into another crystal's structure, and relaxing or resizing it with learned potentials"}, "ground_state": {"method": "r²SCAN+rVV10", "program": "dft", "energy_above_hull_meV_per_atom": 0, "magnetic_order": "none"}, "notes_on_the_results": {"notes": ["The conductivity isn't settled, since at 600 K the calculated widths of its phonons are on average 8.3% of their frequencies, and we trust this perturbation theory only up to 8%. The fitted force constants give no imaginary phonon.", "The solution itself came to 5.68 W/(m K), as a mean over directions. That and the figures below may be far off, and count as no values. In our tests, crystals that were too anharmonic mostly came out at 0.4 to 0.9 times their measured conductivities, but CuI at 4 times. The force constants were fitted to the forces in 96 randomly displaced supercells, with Born charges found by perturbation theory with r²SCAN.", "By direction, the solution came to 7.69 W/(m K) in the plane of a and b, and 1.67 along c. Across weak bonds the value is the least sure: in three layered crystals, other random supercells moved it by 11 to 24%, and the ratio of the best direction to the worst by up to 37%.", "The heat capacity is 1.77 MJ/(m³ K). In displacements as large as classical thermal motion's, the cubic forces are 25% of the harmonic ones. The strongest bonds set that figure, which says little of a loosely held atom. Over all the modes, most of which carry little heat, the phonons' widths are on average 8.3% of their frequencies. Four-phonon collisions make 12% of the scattering of those that carry the heat.", "Half of the heat is carried by phonons below 52 cm⁻¹, and nine tenths below 154, in a spectrum that reaches 353. Half is carried by free paths of over 33 nm, in modes that hold 1.4% of the heat capacity. Half is carried by phonons that are faster than 3.8 km/s, and half by those that live longer than 8.8 ps. These medians follow whichever modes still carry the heat, so more scattering can raise them. Those figures are of the mean over directions. In the worst one, half of the heat is carried by modes that hold 0.19% of the heat capacity, and the carriers' velocities have a median component that way of 1.9 km/s, and their lifetimes a median of 28 ps. In the best, those are 0.76%, 3.1 km/s and 7.0 ps.", "By frequency, in steps of 20 cm⁻¹ from zero, the shares of the heat are 9, 33, 14, 9, 6, 7, 7, 7, 3 and 1%, with 4% above 200. By branch, counted from the lowest at each wavevector, the first 6 carry 17, 27, 51, 1, 1 and 0%, and the other 3 together 3%.", "These are the 8 modes with the largest shares of the heat on this mesh of 5,733 wavevectors, each with its number of equivalent wavevectors, its frequency, speed and lifetime, and their joint share: branch 3 at q = (1/21, 0, 0), ×6, 30 cm⁻¹, 6.0 km/s, 71 ps, 5.8%; branch 3 at q = (1/21, 0, 1/13), ×6, 31 cm⁻¹, 5.8 km/s, 78 ps, 5.0%; branch 3 at q = (0, 1/21, 1/13), ×6, 32 cm⁻¹, 5.8 km/s, 51 ps, 3.2%; branch 2 at q = (1/21, 0, 0), ×6, 19 cm⁻¹, 3.8 km/s, 92 ps, 2.9%; branch 2 at q = (0, 1/21, 1/13), ×6, 19 cm⁻¹, 3.5 km/s, 100 ps, 2.4%; branch 3 at q = (1/21, 0, 2/13), ×6, 33 cm⁻¹, 4.9 km/s, 52 ps, 1.8%; branch 2 at q = (1/21, 0, 1/13), ×6, 21 cm⁻¹, 3.6 km/s, 52 ps, 1.2%; branch 3 at q = (1/21, 1/21, 1/13), ×12, 53 cm⁻¹, 5.8 km/s, 12 ps, 1.2%. The modes nearest Γ also stand for the longer waves that the mesh misses, so their shares, and those of the lowest frequencies, depend on the mesh.", "It would be 16% higher without four-phonon scattering, 1% higher with one isotope of each element, and 4% lower by relaxation times, which treat every collision as resisting the flow. Tunnelling between modes gives 3% of it, or 0.17 W/(m K), which is left out of the shares of the heat above. Our own correction for the longest sound waves, which phono3py's mesh samples poorly, gives 9% of the conductivity. In grains of 100 nm, whose walls scatter every phonon, it is 3.67 W/(m K), or 65% as much. Of the heat in those grains, tunnelling aside, half is carried below 80 cm⁻¹ and nine tenths below 166, and the lowest three branches carry 93%. With the bulk crystal's tunnelling, the conductivity within such a grain is 4.99 W/(m K) along a, 4.99 along b and 1.03 along c. Tunnelling isn't calculated again for the mean values without four-phonon scattering, with one isotope of each element and in grains, but is held at 0.17 W/(m K).", "By the fitted force constants, the lowest optical mode at Γ is 165 cm⁻¹, moving the atoms mostly perpendicular to c, with 59% of its kinetic energy on S and 41% on Zr; and the lowest mode of the waves that double the cell, at A, is 29 cm⁻¹, moving the atoms mostly perpendicular to c, with 61% of its kinetic energy on Zr and 39% on S. Under 40 cm⁻¹ the fit can be off by tens of cm⁻¹, and can hide a weak instability.", "At 600 K its phonons are strongly damped. Heat then also shifts their frequencies, which is left out, and can change the value by a third or more.", "A separate calculation of its harmonic spectrum, by frozen waves, found no imaginary mode at its own wavevectors.", "The remaining notes are on the crystal's structure and ground state.", "The crystal's relaxation began in space group P-3m1 with 9 atoms in the primitive cell, and ended within 0.03 Å of a smaller cell in that group."]}, "run_times": {"this_property": ["Drawing of randomly displaced supercells: 1 s on 4 vCPUs (Intel Xeon).", "r²SCAN+rVV10 single point, 46 runs: from 6 s (27 atoms, 12 k-points) to 20 s (30 atoms, 12 k-points) on 16 vCPUs, summing to 7.4 min.", "r²SCAN+rVV10 single point, 54 runs: from 11 s (18 atoms, 15 k-points) to 31 s (30 atoms, 2×2×2 k-mesh) on 4 vCPUs (AMD EPYC), summing to 14 min.", "r²SCAN DFPT permittivity and Born charges with their ground state (3 atoms, 288 k-points, further k-points of its own for the field's response): 18 s on 4 vCPUs (AMD EPYC).", "phono3py and FourPhonon, phonon Boltzmann transport with three-phonon scattering and randomly sampled four-phonon processes, after a fit of force constants to given forces (3 atoms, 5,733 three-phonon q-points): 6.3 min on 16 vCPUs (Intel Xeon).", "Together these used 4.6 vCPU-hours."]}}